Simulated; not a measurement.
{"material": "amorphous Si₀.₈Ta₀.₂O₁.₈N₀.₂ on GaN", "family": "amorphous insulators on GaN and silicon carbide", "design": {"channel": "GaN", "host": "Si", "guest": "Ta", "share": 0.2, "nitrogen": 0.1}, "what": "one periodic stack of amorphous Si₀.₈Ta₀.₂O₁.₈N₀.₂ and GaN(0001), with two interfaces", "formula": "Ga120Ta8H18N130O78Si32", "method": "Quenched from the melt with the learned potential PET-MAD, and partly relaxed in r²SCAN with the channel's inner planes held. The barriers use this stack's line-up, HSE06 edges for the channel, and dielectric-dependent PBE0 edges for the vibrating glass. The channel is two mirrored halves, whose backs are capped with hydrogen and face each other across a gap.", "check_against_measurements": {"summary": "Barriers for holes were compared with 18 photoemission values from three groups, mostly of simple oxides on GaN. A change of insulator within one group's values was 0.63 eV off, against 1.03 eV for predicting no change, but among the metal oxides alone it was hardly better than predicting no change. Barriers for electrons failed the same check (1.6 eV off, no better than no change), and oxynitrides, the interface's own dipole and the other properties are unchecked.", "properties": {"barrier for holes": {"bar": "missed, with an error in a change of 0.63 eV, where 0.5 was allowed and predicting no change gives 1.03", "least_change_taken_as_resolved": "0.65 eV"}}, "failed": {"barrier for electrons": "an error in a change of 1.63 eV, against a bar of 0.50 and 1.60 for predicting no change"}}, "known_limit": "Against 12 measured cases on GaN and SiC, ten of this method's conduction edges were within about 0.8 eV, as often high as low. MgO's was about 3 eV too low, and that of an oxide of Al and Ti 1.5 eV too high. So a change in the barrier for electrons between insulators was no better than predicting none.", "caveats": ["By our own rule, a cell is partly crystallised if its cations' strongest Bragg peak is over half a perfect crystal's. Glassy ones have 0.15 to 0.4 of it, and some lie between.", "The hybrid's gaps of these glasses can miss those of real films by about 2 eV either way. Silica's is 9.9 eV against a measured 8.9 (Afanas'ev and Stesmans, 2000), and MgO's barriers on GaN are 2.3 eV for holes and 0.1 for electrons, against a measured 1.2 and 2.8 (Supardan and colleagues, 2019)."], "against_photoemission": "This very pair wasn't compared. In the check's SiO₂ on GaN, the barrier for holes is within 0.1 eV of the median of 2 series of measurements (whose values span 1.2 eV). Nitrogen moves the valence edge, and this design may miss by another amount.", "quench_ps": 13.8, "partly_crystallised": false, "strongest_bragg_peak_of_the_cations": 0.213, "barriers_ev": {"electrons": 2.898, "holes": 1.364}, "r2scan_gap_at_one_k_point_ev": 0.725, "largest_force_left_ev_angstrom": 0.051, "structure_from_learned_potential": {"lattice_angstrom": [[9.567, 5.524, 0.0], [-9.567, 5.524, 0.0], [0.0, 0.0, 47.133]], "sites_fractional": [["Ga", 0.0078, 0.5054, 0.5916], ["Ga", 0.1769, 0.8364, 0.5993], ["Ga", 0.0182, 0.0065, 0.5982], ["Ga", 0.1736, 0.338, 0.5956], ["Ga", 0.3423, 0.667, 0.5932], ["Ga", 0.3435, 0.1748, 0.5932], ["Ga", 0.506, 0.501, 0.5943], ["Ga", 0.6847, 0.837, 0.5952], ["Ga", 0.5052, 0.0044, 0.5948], ["Ga", 0.6775, 0.3347, 0.5961], ["Ga", 0.8379, 0.6685, 0.5962], ["Ga", 0.8456, 0.1709, 0.5948], ["N", 0.1758, 0.6729, 0.5809], ["N", 0.3349, 0.0014, 0.5815], ["N", 0.1731, 0.1733, 0.5811], ["N", 0.341, 0.5, 0.5806], ["N", 0.513, 0.8374, 0.5832], ["N", 0.515, 0.3396, 0.5812], ["N", 0.6738, 0.6666, 0.5809], ["N", 0.8481, 0.0039, 0.5822], ["N", 0.6759, 0.1682, 0.5821], ["N", 0.8399, 0.5048, 0.5812], ["N", 0.0071, 0.8327, 0.5843], ["N", 0.0092, 0.3403, 0.5807], ["Ga", 0.1679, 0.6688, 0.54], ["Ga", 0.3321, 0.9991, 0.5404], ["Ga", 0.1664, 0.1671, 0.5403], ["Ga", 0.3338, 0.4991, 0.5398], ["Ga", 0.5023, 0.8342, 0.5407], ["Ga", 0.5022, 0.3344, 0.54], ["Ga", 0.6678, 0.6665, 0.54], ["Ga", 0.8361, 0.0005, 0.5407], ["Ga", 0.6681, 0.1672, 0.5405], ["Ga", 0.8333, 0.5009, 0.54], ["Ga", 0.0014, 0.8334, 0.5417], ["Ga", 0.0015, 0.334, 0.5397], ["N", 0.0, 0.5, 0.5266], ["N", 0.1667, 0.8333, 0.5266], ["N", 0.0, 0.0, 0.5266], ["N", 0.1667, 0.3333, 0.5266], ["N", 0.3333, 0.6667, 0.5266], ["N", 0.3333, 0.1667, 0.5266], ["N", 0.5, 0.5, 0.5266], ["N", 0.6667, 0.8333, 0.5266], ["N", 0.5, 0.0, 0.5266], ["N", 0.6667, 0.3333, 0.5266], ["N", 0.8333, 0.6667, 0.5266], ["N", 0.8333, 0.1667, 0.5266], ["Ga", 0.0, 0.5, 0.4851], ["Ga", 0.1667, 0.8333, 0.4851], ["Ga", 0.0, 0.0, 0.4851], ["Ga", 0.1667, 0.3333, 0.4851], ["Ga", 0.3333, 0.6667, 0.4851], ["Ga", 0.3333, 0.1667, 0.4851], ["Ga", 0.5, 0.5, 0.4851], ["Ga", 0.6667, 0.8333, 0.4851], ["Ga", 0.5, 0.0, 0.4851], ["Ga", 0.6667, 0.3333, 0.4851], ["Ga", 0.8333, 0.6667, 0.4851], ["Ga", 0.8333, 0.1667, 0.4851], ["N", 0.1667, 0.6667, 0.4715], ["N", 0.3333, 1.0, 0.4715], ["N", 0.1667, 0.1667, 0.4715], ["N", 0.3333, 0.5, 0.4715], ["N", 0.5, 0.8333, 0.4715], ["N", 0.5, 0.3333, 0.4715], ["N", 0.6667, 0.6667, 0.4715], ["N", 0.8333, 1.0, 0.4715], ["N", 0.6667, 0.1667, 0.4715], ["N", 0.8333, 0.5, 0.4715], ["N", 0.0, 0.8333, 0.4715], ["N", 1.0, 0.3333, 0.4715], ["Ga", 0.1667, 0.6667, 0.43], ["Ga", 0.3333, 1.0, 0.43], ["Ga", 0.1667, 0.1667, 0.43], ["Ga", 0.3333, 0.5, 0.43], ["Ga", 0.5, 0.8333, 0.43], ["Ga", 0.5, 0.3333, 0.43], ["Ga", 0.6667, 0.6667, 0.43], ["Ga", 0.8333, 1.0, 0.43], ["Ga", 0.6667, 0.1667, 0.43], ["Ga", 0.8333, 0.5, 0.43], ["Ga", 0.0, 0.8333, 0.43], ["Ga", 1.0, 0.3333, 0.43], ["N", 0.0, 0.5, 0.4164], ["N", 0.1667, 0.8333, 0.4164], ["N", 0.0, 0.0, 0.4164], ["N", 0.1667, 0.3333, 0.4164], ["N", 0.3333, 0.6667, 0.4164], ["N", 0.3333, 0.1667, 0.4164], ["N", 0.5, 0.5, 0.4164], ["N", 0.6667, 0.8333, 0.4164], ["N", 0.5, 0.0, 0.4164], ["N", 0.6667, 0.3333, 0.4164], ["N", 0.8333, 0.6667, 0.4164], ["N", 0.8333, 0.1667, 0.4164], ["Ga", 0.0, 0.5, 0.3749], ["Ga", 0.1667, 0.8333, 0.3749], ["Ga", 0.0, 0.0, 0.3749], ["Ga", 0.1667, 0.3333, 0.3749], ["Ga", 0.3333, 0.6667, 0.3749], ["Ga", 0.3333, 0.1667, 0.3749], ["Ga", 0.5, 0.5, 0.3749], ["Ga", 0.6667, 0.8333, 0.3749], ["Ga", 0.5, 0.0, 0.3749], ["Ga", 0.6667, 0.3333, 0.3749], ["Ga", 0.8333, 0.6667, 0.3749], ["Ga", 0.8333, 0.1667, 0.3749], ["N", 0.1667, 0.6667, 0.3613], ["N", 0.3333, 1.0, 0.3613], ["N", 0.1667, 0.1667, 0.3613], ["N", 0.3333, 0.5, 0.3613], ["N", 0.5, 0.8333, 0.3613], ["N", 0.5, 0.3333, 0.3613], ["N", 0.6667, 0.6667, 0.3613], ["N", 0.8333, 1.0, 0.3613], ["N", 0.6667, 0.1667, 0.3613], ["N", 0.8333, 0.5, 0.3613], ["N", 0.0, 0.8333, 0.3613], ["N", 1.0, 0.3333, 0.3613], ["H", 0.3333, 1.0, 0.3396], ["H", 0.1667, 0.1667, 0.3396], ["H", 0.3333, 0.5, 0.3396], ["H", 0.5, 0.8333, 0.3396], ["H", 0.6667, 0.6667, 0.3396], ["H", 0.6667, 0.1667, 0.3396], ["H", 0.8333, 0.5, 0.3396], ["H", 0.0, 0.8333, 0.3396], ["H", 1.0, 0.3333, 0.3396], ["Ga", 0.9909, 0.4989, 0.9988], ["Ga", 0.1697, 0.8333, 0.0006], ["Ga", 0.9948, 0.01, 0.9986], ["Ga", 0.1652, 0.3339, 0.0024], ["Ga", 0.3257, 0.6642, 0.0042], ["Ga", 0.3278, 0.1614, 0.999], ["Ga", 0.4955, 0.5049, 0.0005], ["Ga", 0.6563, 0.8303, 0.9983], ["Ga", 0.5001, 0.0037, 0.9995], ["Ga", 0.666, 0.3379, 0.0064], ["Ga", 0.8299, 0.6774, 0.9983], ["Ga", 0.8327, 0.1624, 0.0036], ["N", 0.1555, 0.661, 0.0145], ["N", 0.3364, 0.0028, 0.0146], ["N", 0.1657, 0.1667, 0.014], ["N", 0.3308, 0.501, 0.0164], ["N", 0.4934, 0.834, 0.0139], ["N", 0.4953, 0.3335, 0.0119], ["N", 0.6627, 0.6694, 0.0136], ["N", 0.823, 0.9937, 0.0145], ["N", 0.6697, 0.1724, 0.0144], ["N", 0.8292, 0.5091, 0.0135], ["N", 0.0014, 0.8414, 0.0115], ["N", 0.9945, 0.3338, 0.0132], ["Ga", 0.165, 0.6661, 0.0556], ["Ga", 0.3341, 0.0004, 0.0553], ["Ga", 0.1665, 0.1658, 0.0551], ["Ga", 0.3335, 0.5003, 0.0565], ["Ga", 0.5003, 0.8339, 0.0551], ["Ga", 0.4972, 0.3331, 0.0552], ["Ga", 0.6664, 0.6675, 0.0548], ["Ga", 0.8321, 0.9979, 0.0556], ["Ga", 0.6664, 0.1658, 0.0563], ["Ga", 0.8347, 0.5033, 0.0555], ["Ga", 0.0004, 0.8349, 0.054], ["Ga", 1.0, 0.3343, 0.0554], ["N", 0.0, 0.5, 0.0687], ["N", 0.1667, 0.8333, 0.0687], ["N", 0.0, 0.0, 0.0687], ["N", 0.1667, 0.3333, 0.0687], ["N", 0.3333, 0.6667, 0.0687], ["N", 0.3333, 0.1667, 0.0687], ["N", 0.5, 0.5, 0.0687], ["N", 0.6667, 0.8333, 0.0687], ["N", 0.5, 0.0, 0.0687], ["N", 0.6667, 0.3333, 0.0687], ["N", 0.8333, 0.6667, 0.0687], ["N", 0.8333, 0.1667, 0.0687], ["Ga", 0.0, 0.5, 0.1102], ["Ga", 0.1667, 0.8333, 0.1102], ["Ga", 0.0, 0.0, 0.1102], ["Ga", 0.1667, 0.3333, 0.1102], ["Ga", 0.3333, 0.6667, 0.1102], ["Ga", 0.3333, 0.1667, 0.1102], ["Ga", 0.5, 0.5, 0.1102], ["Ga", 0.6667, 0.8333, 0.1102], ["Ga", 0.5, 0.0, 0.1102], ["Ga", 0.6667, 0.3333, 0.1102], ["Ga", 0.8333, 0.6667, 0.1102], ["Ga", 0.8333, 0.1667, 0.1102], ["N", 0.1667, 0.6667, 0.1238], ["N", 0.3333, 1.0, 0.1238], ["N", 0.1667, 0.1667, 0.1238], ["N", 0.3333, 0.5, 0.1238], ["N", 0.5, 0.8333, 0.1238], ["N", 0.5, 0.3333, 0.1238], ["N", 0.6667, 0.6667, 0.1238], ["N", 0.8333, 1.0, 0.1238], ["N", 0.6667, 0.1667, 0.1238], ["N", 0.8333, 0.5, 0.1238], ["N", 0.0, 0.8333, 0.1238], ["N", 1.0, 0.3333, 0.1238], ["Ga", 0.1667, 0.6667, 0.1653], ["Ga", 0.3333, 1.0, 0.1653], ["Ga", 0.1667, 0.1667, 0.1653], ["Ga", 0.3333, 0.5, 0.1653], ["Ga", 0.5, 0.8333, 0.1653], ["Ga", 0.5, 0.3333, 0.1653], ["Ga", 0.6667, 0.6667, 0.1653], ["Ga", 0.8333, 1.0, 0.1653], ["Ga", 0.6667, 0.1667, 0.1653], ["Ga", 0.8333, 0.5, 0.1653], ["Ga", 0.0, 0.8333, 0.1653], ["Ga", 1.0, 0.3333, 0.1653], ["N", 0.0, 0.5, 0.1789], ["N", 0.1667, 0.8333, 0.1789], ["N", 0.0, 0.0, 0.1789], ["N", 0.1667, 0.3333, 0.1789], ["N", 0.3333, 0.6667, 0.1789], ["N", 0.3333, 0.1667, 0.1789], ["N", 0.5, 0.5, 0.1789], ["N", 0.6667, 0.8333, 0.1789], ["N", 0.5, 0.0, 0.1789], ["N", 0.6667, 0.3333, 0.1789], ["N", 0.8333, 0.6667, 0.1789], ["N", 0.8333, 0.1667, 0.1789], ["Ga", 0.0, 0.5, 0.2204], ["Ga", 0.1667, 0.8333, 0.2204], ["Ga", 0.0, 0.0, 0.2204], ["Ga", 0.1667, 0.3333, 0.2204], ["Ga", 0.3333, 0.6667, 0.2204], ["Ga", 0.3333, 0.1667, 0.2204], ["Ga", 0.5, 0.5, 0.2204], ["Ga", 0.6667, 0.8333, 0.2204], ["Ga", 0.5, 0.0, 0.2204], ["Ga", 0.6667, 0.3333, 0.2204], ["Ga", 0.8333, 0.6667, 0.2204], ["Ga", 0.8333, 0.1667, 0.2204], ["N", 0.1667, 0.6667, 0.234], ["N", 0.3333, 1.0, 0.234], ["N", 0.1667, 0.1667, 0.234], ["N", 0.3333, 0.5, 0.234], ["N", 0.5, 0.8333, 0.234], ["N", 0.5, 0.3333, 0.234], ["N", 0.6667, 0.6667, 0.234], ["N", 0.8333, 1.0, 0.234], ["N", 0.6667, 0.1667, 0.234], ["N", 0.8333, 0.5, 0.234], ["N", 0.0, 0.8333, 0.234], ["N", 1.0, 0.3333, 0.234], ["H", 0.3333, 1.0, 0.2556], ["H", 0.1667, 0.1667, 0.2556], ["H", 0.3333, 0.5, 0.2556], ["H", 0.5, 0.8333, 0.2556], ["H", 0.6667, 0.6667, 0.2556], ["H", 0.6667, 0.1667, 0.2556], ["H", 0.8333, 0.5, 0.2556], ["H", 0.0, 0.8333, 0.2556], ["H", 1.0, 0.3333, 0.2556], ["Ta", 0.6607, 0.6692, 0.6564], ["O", 0.6472, 0.2299, 0.779], ["Si", 0.5189, 0.4681, 0.7069], ["O", 0.2977, 0.6353, 0.9641], ["N", 0.1269, 0.337, 0.8184], ["O", 0.8836, 0.2643, 0.6821], ["O", 0.169, 0.6782, 0.7592], ["O", 0.1099, 0.8664, 0.7732], ["N", 0.316, 0.0476, 0.6721], ["Si", 0.2789, 0.0774, 0.8434], ["O", 0.0128, 0.5417, 0.6332], ["O", 0.6619, 0.0043, 0.7102], ["O", 0.0818, 0.4072, 0.7705], ["Si", 0.2233, 0.9761, 0.9448], ["O", 0.9176, 0.1932, 0.6302], ["O", 0.9279, 0.48, 0.962], ["Si", 0.3046, 0.7302, 0.8451], ["Ta", 0.2339, 0.4207, 0.6712], ["Si", 0.4774, 0.6057, 0.8249], ["O", 0.4724, 0.528, 0.963], ["O", 0.2205, 0.1826, 0.8446], ["Si", 0.7471, 0.9357, 0.8945], ["N", 0.4353, 0.7041, 0.8429], ["O", 0.0131, 0.1409, 0.7794], ["O", 0.1795, 0.3657, 0.8724], ["O", 0.5245, 0.5452, 0.6333], ["Ta", 0.0112, 0.4268, 0.8226], ["O", 0.7383, 0.9966, 0.8628], ["O", 0.3951, 0.4409, 0.8353], ["Si", 0.7666, 0.3696, 0.869], ["O", 0.8091, 0.7189, 0.9611], ["O", 0.063, 0.9574, 0.9434], ["O", 0.3649, 0.2301, 0.63], ["O", 0.7334, 0.4721, 0.8486], ["Si", 0.2414, 0.1244, 0.6503], ["O", 0.1744, 0.5595, 0.6749], ["O", 0.1397, 0.2195, 0.9193], ["Si", 0.6993, 0.1267, 0.7919], ["O", 0.601, 0.7732, 0.6795], ["O", 0.1508, 0.649, 0.9201], ["Si", 0.3642, 0.9408, 0.6541], ["O", 0.8707, 0.4896, 0.6817], ["O", 0.1496, 0.5948, 0.8358], ["O", 0.303, 0.4936, 0.9183], ["Si", 0.147, 0.5326, 0.7465], ["Ta", 0.3461, 0.0994, 0.7111], ["O", 0.9677, 0.098, 0.9664], ["O", 0.9488, 0.0937, 0.7266], ["O", 0.3509, 0.0848, 0.8128], ["N", 0.2136, 0.8082, 0.6395], ["O", 0.2962, 0.8369, 0.8225], ["Si", 0.896, 0.3859, 0.7023], ["Si", 0.6654, 0.1196, 0.7318], ["Si", 0.8658, 0.136, 0.6613], ["Si", 0.5779, 0.9307, 0.9427], ["O", 0.6713, 0.2027, 0.8616], ["Si", 0.886, 0.0514, 0.7571], ["O", 0.5173, 0.5204, 0.7395], ["O", 0.3812, 0.9342, 0.7733], ["O", 0.874, 0.7002, 0.812], ["Si", 0.2335, 0.845, 0.7571], ["O", 0.1902, 0.3618, 0.6345], ["N", 0.7836, 0.4076, 0.903], ["Si", 0.236, 0.3347, 0.8435], ["O", 0.7519, 0.8189, 0.6311], ["O", 0.304, 0.5598, 0.7415], ["O", 0.4649, 0.3035, 0.7097], ["Si", 0.8523, 0.4982, 0.6477], ["O", 0.6695, 0.9962, 0.9144], ["N", 0.9028, 0.9801, 0.9108], ["O", 0.9565, 0.0756, 0.6763], ["O", 0.2949, 0.7999, 0.8753], ["Si", 0.5954, 0.9169, 0.681], ["Si", 0.0764, 0.1514, 0.7019], ["Si", 0.021, 0.0825, 0.9348], ["O", 0.6401, 0.8476, 0.9604], ["O", 0.8195, 0.1875, 0.8179], ["Si", 0.2731, 0.9317, 0.8799], ["O", 0.8199, 0.6253, 0.6389], ["Ta", 0.9177, 0.7724, 0.7753], ["O", 0.1773, 0.1025, 0.7197], ["O", 0.1284, 0.3222, 0.7039], ["O", 0.484, 0.0322, 0.6317], ["Si", 0.133, 0.3012, 0.7837], ["O", 0.0275, 0.4849, 0.7226], ["N", 0.2192, 0.8396, 0.9626], ["O", 0.4355, 0.8836, 0.6773], ["O", 0.9182, 0.3943, 0.8564], ["O", 0.3082, 0.6318, 0.631], ["N", 0.9033, 0.4623, 0.7935], ["O", 0.2128, 0.2159, 0.6739], ["O", 0.393, 0.0848, 0.867], ["Ta", 0.7621, 0.4249, 0.7702], ["O", 0.4601, 0.601, 0.7893], ["Si", 0.7222, 0.5664, 0.824], ["O", 0.2502, 0.9079, 0.7262], ["Si", 0.6946, 0.092, 0.8438], ["O", 0.7018, 0.0215, 0.6575], ["O", 0.6662, 0.5647, 0.6906], ["Si", 0.3971, 0.5111, 0.7607], ["O", 0.2599, 0.9613, 0.9127], ["O", 0.1916, 0.3696, 0.9654], ["O", 0.0222, 0.3775, 0.9139], ["O", 0.7372, 0.3562, 0.6335], ["O", 0.696, 0.7656, 0.8993], ["Si", 0.1829, 0.6446, 0.6456], ["Si", 0.2677, 0.7423, 0.9423], ["O", 0.8457, 0.6197, 0.7518], ["Ta", 0.9518, 0.5041, 0.9224], ["O", 0.1054, 0.0131, 0.6328], ["Si", 0.3246, 0.5022, 0.952], ["O", 0.3134, 0.1236, 0.9609], ["O", 0.8458, 0.8893, 0.766], ["O", 0.9333, 0.6867, 0.9122], ["O", 0.6578, 0.4725, 0.795], ["O", 0.6399, 0.6462, 0.8312], ["O", 0.5741, 0.0454, 0.9637], ["O", 0.7728, 0.3004, 0.7276], ["N", 0.7458, 0.0815, 0.7612], ["O", 0.5145, 0.1072, 0.7284], ["Si", 0.1567, 0.3641, 0.906], ["O", 0.4227, 0.832, 0.9299], ["Si", 0.4069, 0.9743, 0.8068], ["Ta", 0.8475, 0.7817, 0.9237], ["O", 0.4129, 0.4954, 0.6868], ["O", 0.1545, 0.9288, 0.8577], ["O", 0.2854, 0.3482, 0.7704], ["N", 0.5749, 0.0207, 0.8159]]}, "structure_after_r2scan": {"lattice_angstrom": [[9.567, 5.524, 0.0], [-9.567, 5.524, 0.0], [0.0, 0.0, 47.133]], "sites_fractional": [["Ga", 0.0037, 0.5015, 0.5915], ["Ga", 0.1721, 0.8314, 0.5991], ["Ga", 0.0137, 0.0018, 0.5976], ["Ga", 0.1704, 0.3345, 0.5958], ["Ga", 0.3376, 0.6634, 0.5932], ["Ga", 0.3393, 0.1706, 0.5935], ["Ga", 0.5025, 0.4982, 0.594], ["Ga", 0.6806, 0.833, 0.5954], ["Ga", 0.5009, 0.0008, 0.595], ["Ga", 0.6733, 0.3307, 0.5957], ["Ga", 0.834, 0.6645, 0.5962], ["Ga", 0.8413, 0.1665, 0.5945], ["N", 0.1714, 0.6687, 0.5806], ["N", 0.3312, 0.9978, 0.5814], ["N", 0.17, 0.1701, 0.581], ["N", 0.3375, 0.4969, 0.5806], ["N", 0.5092, 0.8341, 0.5833], ["N", 0.5105, 0.3358, 0.5814], ["N", 0.6707, 0.6632, 0.5808], ["N", 0.8443, 0.9996, 0.582], ["N", 0.6718, 0.1643, 0.5819], ["N", 0.8362, 0.5012, 0.5811], ["N", 0.0031, 0.8282, 0.5838], ["N", 0.0057, 0.3365, 0.5809], ["Ga", 0.1674, 0.6683, 0.5399], ["Ga", 0.3317, 0.9988, 0.5405], ["Ga", 0.1662, 0.167, 0.5404], ["Ga", 0.3333, 0.4987, 0.5398], ["Ga", 0.5019, 0.8339, 0.5408], ["Ga", 0.5017, 0.3339, 0.5402], ["Ga", 0.6675, 0.6662, 0.54], ["Ga", 0.8355, 0.9998, 0.5407], ["Ga", 0.6674, 0.1665, 0.5405], ["Ga", 0.8329, 0.5006, 0.54], ["Ga", 0.0008, 0.8326, 0.5416], ["Ga", 0.0013, 0.3336, 0.5399], ["N", 0.0, 0.5, 0.5266], ["N", 0.1667, 0.8333, 0.5266], ["N", 0.0, 0.0, 0.5266], ["N", 0.1667, 0.3333, 0.5266], ["N", 0.3333, 0.6667, 0.5266], ["N", 0.3333, 0.1667, 0.5266], ["N", 0.5, 0.5, 0.5266], ["N", 0.6667, 0.8333, 0.5266], ["N", 0.5, 0.0, 0.5266], ["N", 0.6667, 0.3333, 0.5266], ["N", 0.8333, 0.6667, 0.5266], ["N", 0.8333, 0.1667, 0.5266], ["Ga", 0.0, 0.5, 0.4851], ["Ga", 0.1667, 0.8333, 0.4851], ["Ga", 0.0, 0.0, 0.4851], ["Ga", 0.1667, 0.3333, 0.4851], ["Ga", 0.3333, 0.6667, 0.4851], ["Ga", 0.3333, 0.1667, 0.4851], ["Ga", 0.5, 0.5, 0.4851], ["Ga", 0.6667, 0.8333, 0.4851], ["Ga", 0.5, 0.0, 0.4851], ["Ga", 0.6667, 0.3333, 0.4851], ["Ga", 0.8333, 0.6667, 0.4851], ["Ga", 0.8333, 0.1667, 0.4851], ["N", 0.1667, 0.6667, 0.4715], ["N", 0.3333, 1.0, 0.4715], ["N", 0.1667, 0.1667, 0.4715], ["N", 0.3333, 0.5, 0.4715], ["N", 0.5, 0.8333, 0.4715], ["N", 0.5, 0.3333, 0.4715], ["N", 0.6667, 0.6667, 0.4715], ["N", 0.8333, 1.0, 0.4715], ["N", 0.6667, 0.1667, 0.4715], ["N", 0.8333, 0.5, 0.4715], ["N", 0.0, 0.8333, 0.4715], ["N", 1.0, 0.3333, 0.4715], ["Ga", 0.1667, 0.6667, 0.43], ["Ga", 0.3333, 1.0, 0.43], ["Ga", 0.1667, 0.1667, 0.43], ["Ga", 0.3333, 0.5, 0.43], ["Ga", 0.5, 0.8333, 0.43], ["Ga", 0.5, 0.3333, 0.43], ["Ga", 0.6667, 0.6667, 0.43], ["Ga", 0.8333, 1.0, 0.43], ["Ga", 0.6667, 0.1667, 0.43], ["Ga", 0.8333, 0.5, 0.43], ["Ga", 0.0, 0.8333, 0.43], ["Ga", 1.0, 0.3333, 0.43], ["N", 0.0, 0.5, 0.4164], ["N", 0.1667, 0.8333, 0.4164], ["N", 0.0, 0.0, 0.4164], ["N", 0.1667, 0.3333, 0.4164], ["N", 0.3333, 0.6667, 0.4164], ["N", 0.3333, 0.1667, 0.4164], ["N", 0.5, 0.5, 0.4164], ["N", 0.6667, 0.8333, 0.4164], ["N", 0.5, 0.0, 0.4164], ["N", 0.6667, 0.3333, 0.4164], ["N", 0.8333, 0.6667, 0.4164], ["N", 0.8333, 0.1667, 0.4164], ["Ga", 0.0, 0.5, 0.3749], ["Ga", 0.1667, 0.8333, 0.3749], ["Ga", 0.0, 0.0, 0.3749], ["Ga", 0.1667, 0.3333, 0.3749], ["Ga", 0.3333, 0.6667, 0.3749], ["Ga", 0.3333, 0.1667, 0.3749], ["Ga", 0.5, 0.5, 0.3749], ["Ga", 0.6667, 0.8333, 0.3749], ["Ga", 0.5, 0.0, 0.3749], ["Ga", 0.6667, 0.3333, 0.3749], ["Ga", 0.8333, 0.6667, 0.3749], ["Ga", 0.8333, 0.1667, 0.3749], ["N", 0.1667, 0.6667, 0.3613], ["N", 0.3333, 1.0, 0.3613], ["N", 0.1667, 0.1667, 0.3613], ["N", 0.3333, 0.5, 0.3613], ["N", 0.5, 0.8333, 0.3613], ["N", 0.5, 0.3333, 0.3613], ["N", 0.6667, 0.6667, 0.3613], ["N", 0.8333, 1.0, 0.3613], ["N", 0.6667, 0.1667, 0.3613], ["N", 0.8333, 0.5, 0.3613], ["N", 0.0, 0.8333, 0.3613], ["N", 1.0, 0.3333, 0.3613], ["H", 0.3333, 1.0, 0.3396], ["H", 0.1667, 0.1667, 0.3396], ["H", 0.3333, 0.5, 0.3396], ["H", 0.5, 0.8333, 0.3396], ["H", 0.6667, 0.6667, 0.3396], ["H", 0.6667, 0.1667, 0.3396], ["H", 0.8333, 0.5, 0.3396], ["H", 0.0, 0.8333, 0.3396], ["H", 1.0, 0.3333, 0.3396], ["Ga", 0.9876, 0.4964, 0.9985], ["Ga", 0.1678, 0.8306, 0.0004], ["Ga", 0.9937, 0.0084, 0.9982], ["Ga", 0.1645, 0.332, 0.0023], ["Ga", 0.3239, 0.6617, 0.0038], ["Ga", 0.3239, 0.1575, 0.9982], ["Ga", 0.4946, 0.5037, 0.9998], ["Ga", 0.6551, 0.8295, 0.9981], ["Ga", 0.4981, 0.0013, 0.9992], ["Ga", 0.6661, 0.3372, 0.0049], ["Ga", 0.8281, 0.6763, 0.998], ["Ga", 0.8317, 0.1623, 0.0031], ["N", 0.1539, 0.6583, 0.0144], ["N", 0.3346, 0.0007, 0.0143], ["N", 0.1639, 0.1647, 0.014], ["N", 0.3302, 0.4997, 0.0162], ["N", 0.4915, 0.832, 0.0138], ["N", 0.4936, 0.331, 0.0112], ["N", 0.6611, 0.6683, 0.0135], ["N", 0.8226, 0.9937, 0.0142], ["N", 0.668, 0.1709, 0.0138], ["N", 0.8278, 0.5085, 0.0136], ["N", 0.0, 0.8403, 0.0114], ["N", 0.9941, 0.3327, 0.0131], ["Ga", 0.1647, 0.6657, 0.0554], ["Ga", 0.3339, 0.0003, 0.055], ["Ga", 0.1663, 0.1656, 0.055], ["Ga", 0.3335, 0.5002, 0.0563], ["Ga", 0.4998, 0.8335, 0.055], ["Ga", 0.497, 0.3328, 0.0547], ["Ga", 0.6662, 0.6674, 0.0546], ["Ga", 0.832, 0.9979, 0.0553], ["Ga", 0.6663, 0.166, 0.0559], ["Ga", 0.8342, 0.5031, 0.0553], ["Ga", 0.0, 0.8348, 0.0538], ["Ga", 1.0, 0.3343, 0.0552], ["N", 0.0, 0.5, 0.0687], ["N", 0.1667, 0.8333, 0.0687], ["N", 0.0, 0.0, 0.0687], ["N", 0.1667, 0.3333, 0.0687], ["N", 0.3333, 0.6667, 0.0687], ["N", 0.3333, 0.1667, 0.0687], ["N", 0.5, 0.5, 0.0687], ["N", 0.6667, 0.8333, 0.0687], ["N", 0.5, 0.0, 0.0687], ["N", 0.6667, 0.3333, 0.0687], ["N", 0.8333, 0.6667, 0.0687], ["N", 0.8333, 0.1667, 0.0687], ["Ga", 0.0, 0.5, 0.1102], ["Ga", 0.1667, 0.8333, 0.1102], ["Ga", 0.0, 0.0, 0.1102], ["Ga", 0.1667, 0.3333, 0.1102], ["Ga", 0.3333, 0.6667, 0.1102], ["Ga", 0.3333, 0.1667, 0.1102], ["Ga", 0.5, 0.5, 0.1102], ["Ga", 0.6667, 0.8333, 0.1102], ["Ga", 0.5, 0.0, 0.1102], ["Ga", 0.6667, 0.3333, 0.1102], ["Ga", 0.8333, 0.6667, 0.1102], ["Ga", 0.8333, 0.1667, 0.1102], ["N", 0.1667, 0.6667, 0.1238], ["N", 0.3333, 1.0, 0.1238], ["N", 0.1667, 0.1667, 0.1238], ["N", 0.3333, 0.5, 0.1238], ["N", 0.5, 0.8333, 0.1238], ["N", 0.5, 0.3333, 0.1238], ["N", 0.6667, 0.6667, 0.1238], ["N", 0.8333, 1.0, 0.1238], ["N", 0.6667, 0.1667, 0.1238], ["N", 0.8333, 0.5, 0.1238], ["N", 0.0, 0.8333, 0.1238], ["N", 1.0, 0.3333, 0.1238], ["Ga", 0.1667, 0.6667, 0.1653], ["Ga", 0.3333, 1.0, 0.1653], ["Ga", 0.1667, 0.1667, 0.1653], ["Ga", 0.3333, 0.5, 0.1653], ["Ga", 0.5, 0.8333, 0.1653], ["Ga", 0.5, 0.3333, 0.1653], ["Ga", 0.6667, 0.6667, 0.1653], ["Ga", 0.8333, 1.0, 0.1653], ["Ga", 0.6667, 0.1667, 0.1653], ["Ga", 0.8333, 0.5, 0.1653], ["Ga", 0.0, 0.8333, 0.1653], ["Ga", 1.0, 0.3333, 0.1653], ["N", 0.0, 0.5, 0.1789], ["N", 0.1667, 0.8333, 0.1789], ["N", 0.0, 0.0, 0.1789], ["N", 0.1667, 0.3333, 0.1789], ["N", 0.3333, 0.6667, 0.1789], ["N", 0.3333, 0.1667, 0.1789], ["N", 0.5, 0.5, 0.1789], ["N", 0.6667, 0.8333, 0.1789], ["N", 0.5, 0.0, 0.1789], ["N", 0.6667, 0.3333, 0.1789], ["N", 0.8333, 0.6667, 0.1789], ["N", 0.8333, 0.1667, 0.1789], ["Ga", 0.0, 0.5, 0.2204], ["Ga", 0.1667, 0.8333, 0.2204], ["Ga", 0.0, 0.0, 0.2204], ["Ga", 0.1667, 0.3333, 0.2204], ["Ga", 0.3333, 0.6667, 0.2204], ["Ga", 0.3333, 0.1667, 0.2204], ["Ga", 0.5, 0.5, 0.2204], ["Ga", 0.6667, 0.8333, 0.2204], ["Ga", 0.5, 0.0, 0.2204], ["Ga", 0.6667, 0.3333, 0.2204], ["Ga", 0.8333, 0.6667, 0.2204], ["Ga", 0.8333, 0.1667, 0.2204], ["N", 0.1667, 0.6667, 0.234], ["N", 0.3333, 1.0, 0.234], ["N", 0.1667, 0.1667, 0.234], ["N", 0.3333, 0.5, 0.234], ["N", 0.5, 0.8333, 0.234], ["N", 0.5, 0.3333, 0.234], ["N", 0.6667, 0.6667, 0.234], ["N", 0.8333, 1.0, 0.234], ["N", 0.6667, 0.1667, 0.234], ["N", 0.8333, 0.5, 0.234], ["N", 0.0, 0.8333, 0.234], ["N", 1.0, 0.3333, 0.234], ["H", 0.3333, 1.0, 0.2556], ["H", 0.1667, 0.1667, 0.2556], ["H", 0.3333, 0.5, 0.2556], ["H", 0.5, 0.8333, 0.2556], ["H", 0.6667, 0.6667, 0.2556], ["H", 0.6667, 0.1667, 0.2556], ["H", 0.8333, 0.5, 0.2556], ["H", 0.0, 0.8333, 0.2556], ["H", 1.0, 0.3333, 0.2556], ["Ta", 0.6548, 0.6593, 0.6564], ["O", 0.6221, 0.2076, 0.7777], ["Si", 0.5009, 0.4496, 0.7063], ["O", 0.2878, 0.6231, 0.9642], ["N", 0.1052, 0.3084, 0.8184], ["O", 0.8707, 0.2507, 0.6815], ["O", 0.1521, 0.6603, 0.7591], ["O", 0.086, 0.8449, 0.7719], ["N", 0.3011, 0.0327, 0.6718], ["Si", 0.2588, 0.0581, 0.8444], ["O", 0.0033, 0.5312, 0.6331], ["O", 0.6467, 0.9894, 0.7097], ["O", 0.0657, 0.3901, 0.7716], ["Si", 0.213, 0.9626, 0.9438], ["O", 0.9045, 0.1817, 0.6302], ["O", 0.9112, 0.4612, 0.9626], ["Si", 0.2816, 0.7069, 0.8435], ["Ta", 0.2141, 0.4013, 0.6723], ["Si", 0.4583, 0.5848, 0.8242], ["O", 0.4705, 0.5259, 0.9623], ["O", 0.2064, 0.1669, 0.8484], ["Si", 0.735, 0.9236, 0.8939], ["N", 0.4133, 0.6836, 0.8409], ["O", 0.993, 0.1207, 0.7781], ["O", 0.1677, 0.3605, 0.872], ["O", 0.5193, 0.5373, 0.6331], ["Ta", 0.9895, 0.4007, 0.8218], ["O", 0.7193, 0.9779, 0.862], ["O", 0.3757, 0.4191, 0.8339], ["Si", 0.7516, 0.3508, 0.8692], ["O", 0.8056, 0.7124, 0.9608], ["O", 0.0527, 0.9414, 0.9395], ["O", 0.3546, 0.2205, 0.6306], ["O", 0.716, 0.4539, 0.8497], ["Si", 0.2295, 0.1127, 0.6504], ["O", 0.1627, 0.5468, 0.6748], ["O", 0.1349, 0.2099, 0.9179], ["Si", 0.676, 0.1073, 0.7914], ["O", 0.5886, 0.759, 0.6792], ["O", 0.1391, 0.6356, 0.9205], ["Si", 0.3527, 0.9289, 0.6539], ["O", 0.8589, 0.4758, 0.6818], ["O", 0.1289, 0.5714, 0.8334], ["O", 0.2959, 0.4843, 0.918], ["Si", 0.1289, 0.5137, 0.7471], ["Ta", 0.3266, 0.0803, 0.7109], ["O", 0.9673, 0.0864, 0.965], ["O", 0.9235, 0.0651, 0.7259], ["O", 0.321, 0.0636, 0.8129], ["N", 0.2038, 0.7971, 0.6389], ["O", 0.2713, 0.8164, 0.822], ["Si", 0.8789, 0.3686, 0.7024], ["Si", 0.6466, 0.1022, 0.7316], ["Si", 0.8501, 0.1211, 0.6609], ["Si", 0.568, 0.9219, 0.9423], ["O", 0.654, 0.1844, 0.8619], ["Si", 0.8626, 0.028, 0.7568], ["O", 0.4981, 0.4991, 0.739], ["O", 0.3583, 0.9193, 0.7731], ["O", 0.8534, 0.6793, 0.8123], ["Si", 0.212, 0.8263, 0.7565], ["O", 0.18, 0.3522, 0.6347], ["N", 0.7725, 0.3872, 0.9036], ["Si", 0.2183, 0.3166, 0.8437], ["O", 0.7435, 0.8098, 0.631], ["O", 0.2847, 0.5386, 0.7414], ["O", 0.4457, 0.2846, 0.7086], ["Si", 0.8438, 0.488, 0.6478], ["O", 0.6582, 0.9853, 0.9138], ["N", 0.8929, 0.9725, 0.909], ["O", 0.9384, 0.0573, 0.6756], ["O", 0.2704, 0.7727, 0.8744], ["Si", 0.5816, 0.9019, 0.6807], ["Si", 0.0547, 0.1295, 0.7021], ["Si", 0.0142, 0.0716, 0.9327], ["O", 0.6349, 0.8442, 0.9604], ["O", 0.7968, 0.1674, 0.8175], ["Si", 0.2573, 0.9089, 0.8795], ["O", 0.8144, 0.6173, 0.6389], ["Ta", 0.8943, 0.7509, 0.7755], ["O", 0.1564, 0.0809, 0.7193], ["O", 0.1081, 0.3, 0.7048], ["O", 0.4722, 0.023, 0.6317], ["Si", 0.114, 0.2791, 0.7835], ["O", 0.0107, 0.4643, 0.7228], ["N", 0.2092, 0.8282, 0.9622], ["O", 0.4218, 0.8676, 0.6766], ["O", 0.9017, 0.3755, 0.8563], ["O", 0.2986, 0.623, 0.6305], ["N", 0.8799, 0.4365, 0.7933], ["O", 0.1937, 0.1985, 0.6738], ["O", 0.3781, 0.0584, 0.8656], ["Ta", 0.7373, 0.4042, 0.7709], ["O", 0.4454, 0.5804, 0.7886], ["Si", 0.703, 0.5467, 0.8249], ["O", 0.2309, 0.8866, 0.7253], ["Si", 0.6722, 0.0727, 0.8433], ["O", 0.686, 0.0069, 0.6569], ["O", 0.6486, 0.5458, 0.6902], ["Si", 0.3782, 0.4895, 0.7604], ["O", 0.2587, 0.9467, 0.9125], ["O", 0.1929, 0.3574, 0.9651], ["O", 0.0134, 0.365, 0.9146], ["O", 0.7276, 0.3484, 0.6331], ["O", 0.6881, 0.7551, 0.8996], ["Si", 0.174, 0.6338, 0.6458], ["Si", 0.2577, 0.7301, 0.9421], ["O", 0.8203, 0.5969, 0.7523], ["Ta", 0.9387, 0.489, 0.9228], ["O", 0.0964, 0.0025, 0.632], ["Si", 0.3202, 0.4942, 0.9515], ["O", 0.2947, 0.1094, 0.9605], ["O", 0.8202, 0.8662, 0.7661], ["O", 0.9187, 0.6685, 0.9112], ["O", 0.6343, 0.4486, 0.7965], ["O", 0.6196, 0.6258, 0.8318], ["O", 0.5607, 0.0365, 0.9628], ["O", 0.7532, 0.281, 0.7267], ["N", 0.7251, 0.0623, 0.7609], ["O", 0.4948, 0.087, 0.7276], ["Si", 0.149, 0.3551, 0.9056], ["O", 0.4131, 0.8176, 0.9298], ["Si", 0.3815, 0.9561, 0.8067], ["Ta", 0.843, 0.7729, 0.9231], ["O", 0.3946, 0.478, 0.6866], ["O", 0.1351, 0.9109, 0.8594], ["O", 0.2657, 0.3264, 0.7699], ["N", 0.5507, 0.0047, 0.8158]]}, "definitions": "The barrier for holes is the channel's valence edge less the insulator's, and that for electrons is the insulator's conduction edge less the channel's. By our own rule, the glass's valence edge passes over one filled level for every 20 anions, which in oxides usually puts it 0.2 to 0.7 eV under the highest, and with nitrogen can put it further. Its conduction edge passes over up to as many empty levels that are spread over fewer than ten atoms.", "run_times": ["r²SCAN and HSE06 on the channel's crystal (4 atoms): 11 s on 16 vCPUs (Intel Xeon).", "melt, quench and vibrations of the glass with PET-MAD, 6 runs (120 atoms): 2,368 to 2,620 s each on 4 vCPUs (AMD EPYC).", "r²SCAN relaxation of the glass in the DFT code, 6 runs (120 atoms): 159 to 442 s each on 16 vCPUs (AMD EPYC, Intel Xeon).", "levels of the glass in the DFT code, once with HSE06 and twice with dielectric-dependent PBE0, 6 runs (120 atoms): 275 to 693 s each on 16 vCPUs (AMD EPYC, Intel Xeon).", "melt and quench of the insulator on the channel with PET-MAD, 10 runs (296 atoms): 1,007 to 1,860 s each on 16 vCPUs (AMD EPYC, Intel Xeon).", "r²SCAN relaxation of the stack in the DFT code, 10 runs (386 atoms): 314 to 884 s each on 16 vCPUs (AMD EPYC, Intel Xeon)."]}